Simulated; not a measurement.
{"formula": "RbK2MgBr5", "space_group": "Immm", "property": "relaxed structure and formation energy", "method": {"name": "r²SCAN+rVV10", "program": "dft"}, "notes": ["A learned potential took the relaxation's first steps, and DFT finished it. No distortion of lower symmetry was looked for, except any that an order of spins or orbitals brings, so the crystal may be unstable against one.", "The hull is built from a list of measured and predicted phases of these elements, in the same method. Most of those were relaxed by a learned potential and then loosely by DFT, which in a few left the potential's cell as it was.", "A label such as Br1 counts that element's sites, in the structure's order.", "The formation energy is relative to bcc Rb, bcc K, hcp Mg and solid Br₂.", "Our list of phases has no other structure of this formula, so none was compared.", "The gap of a halide in r²SCAN+rVV10 is typically 25 to 35% too narrow, by our tests."], "values": {"formation_energy_eV_per_atom": -1.88, "energy_above_hull_meV_per_atom": 26, "cohesive_energy_eV_per_atom": 3.2, "band_gap_eV": 4.41, "gap_is_direct": false, "least_direct_gap_eV": 4.45, "density_g_per_cm3": 3.24, "volume_Å3_per_atom": 33.48, "magnetic_order": "none", "dimensions_of_bonding": 3, "is_polar": false, "nearest_neighbours_Å": {"Mg–Br": 2.56, "K–Br": 3.18, "Rb–Br": 3.75}, "neighbours": {"Rb": "10 Br (8 at 3.75 and 2 at 3.82 Å)", "K": "7 Br (1 at 3.18, 2 at 3.22 and 4 at 3.42 Å)", "Mg": "6 Br (2 at 2.56 and 4 at 2.69 Å) [MgBr₆ octahedron]", "Br1": "2 Mg at 2.56 Å (180° apart), 2 K at 3.18 Å and 2 Rb at 3.82 Å", "Br2": "1 Mg at 2.69 Å, 3 K (1 at 3.22 and 2 at 3.42 Å) and 2 Rb at 3.75 Å"}, "lowest_mixture_of_other_formulas": [{"formula": "RbMgBr3", "space_group": "P6_3/mmc", "share_of_atoms": 0.556, "formation_energy_eV_per_atom": -1.848, "structure_is_by_analogy": true}, {"formula": "KBr", "space_group": "Fm-3m", "share_of_atoms": 0.444, "formation_energy_eV_per_atom": -1.979, "structure_is_from": "the Materials Project"}], "energy_above_that_mixture_meV_per_atom": 26}, "structure": {"cell": {"a": 5.127, "b": 7.65, "c": 15.363}, "sites": [["Rb", "2a", 0, 0, 0], ["K", "4j", 0.5, 0, 0.2927], ["Mg", "2c", 0.5, 0.5, 0], ["Br", "2d", 0.5, 0, 0.5], ["Br", "8l", 0, 0.2459, 0.3744]], "relaxed_in": "r²SCAN+rVV10", "before_relaxation": {"source": "a calculated one from the Alexandria database", "space_group": "Immm", "cell": {"a": 5.262, "b": 7.821, "c": 15.651}, "sites": [["Rb", "2a", 0, 0, 0], ["K", "4j", 0.5, 0, 0.2927], ["Mg", "2c", 0.5, 0.5, 0], ["Br", "2d", 0.5, 0, 0.5], ["Br", "8l", 0, 0.2428, 0.3752]]}}, "notes_on_the_results": {"notes": ["Through its 6 Br, Mg shares corners with 2 Mg (Mg–Br–Mg 180°). That count leaves out Rb and K.", "No moments survive from a start with parallel spins.", "The band gap is indirect, from the zone-boundary point k = (0, 0, 1) to Γ. The least direct gap lies at Γ. Here k is in the reciprocal axes of the conventional cell."], "on_the_method": {"known_error": "On compounds with a large volume per atom in our tests, it missed measured formation enthalpies by 0.06 eV per atom and volumes by 1.7% on average. Its competing phases and elements may have used any of our builds. Put on one zero, their energies agreed within 0.13 meV per atom in nine of ten, but about one magnetic run in fifty ended in another state."}}, "run_times": {"relaxation_and_ground_state": ["The learned potential PET-MAD, first guess at the structure, which DFT may not use (9 atoms): 8 s on 4 vCPUs (AMD EPYC).", "r²SCAN+rVV10 single point, 2 runs (9 atoms): 7 s (135 k-points) and 11 s (45 k-points, spin-polarised) on 4 vCPUs (Intel Xeon).", "r²SCAN+rVV10 relaxation (9 atoms, 45 k-points, 5 steps): 12 s on 4 vCPUs (Intel Xeon).", "r²SCAN+rVV10 single point with band energies (9 atoms, 45 k-points, bands at 61 k-points): 10 s on 16 vCPUs (Intel Xeon).", "r²SCAN+rVV10 single point with band energies (9 atoms, 45 k-points, bands at 24 k-points): 11 s on 4 vCPUs (Intel Xeon).", "Together these used 5.9 vCPU-minutes."]}}